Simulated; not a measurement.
{"formula": "Rb2Ba2US6", "space_group": "C2/m", "property": "refractive index and optical absorption", "method": {"name": "r²SCAN+rVV10 by independent particles, moved to HSE06's gap, without excitons, local fields, phonons or spin–orbit coupling", "program": "dft", "known_error": "In our tests on 54 crystals with direct gaps over 1.2 eV, it missed the refractive index measured below the gap by 3% on average, while Abbe numbers were about a quarter too high, and absorption near the edge was often only half the measured."}, "notes": ["The onsets share the error of HSE06's gap. In our three tests on gaps that end in an empty f level, HSE06 without spin–orbit coupling lay 0 to 1.1 eV above the measured optical gap.", "Coordinates of k are in the reciprocal axes of the conventional cell.", "The remaining notes are on the crystal's structure and ground state.", "The gap in r²SCAN+rVV10 is typically 20 to 30% too narrow, by our tests.", "With spin–orbit coupling a gap in r²SCAN+rVV10 is usually too narrow, so it needn't be nearer the real one than the gap without."], "caution": "Some of these results are doubtful; see the notes after them.", "structure": {"cell": {"a": 7.744, "b": 12.823, "c": 7.937, "beta": 109.13}, "sites": [["Rb", "4g", 0, 0.1782, 0], ["Ba", "4h", 0, 0.3381, 0.5], ["U", "2c", 0, 0, 0.5], ["S", "4i", 0.2019, 0, 0.3009], ["S", "8j", 0.2059, 0.1425, 0.6954]], "relaxed_in": "r²SCAN+rVV10", "starting_structure": "a calculated one from the Alexandria database"}, "values": {"refractive_index_at_long_wavelengths": 2.09, "electronic_permittivity": 4.36, "refractive_index_at_589_nm": 2.25, "refractive_index_at_589_nm_by_polarisation": {"nearly perpendicular to the ab plane": 2.15, "at 7° from a": 2.28, "along b": 2.31}, "birefringence_at_long_wavelengths": 0.113, "birefringence_at_589_nm": 0.165, "abbe_number": null, "onset_of_direct_absorption_at_1_per_μm_eV": 2.76, "onset_above_band_gap_eV": 0.36, "onset_of_direct_absorption_at_10_per_μm_eV": 2.86, "direct_absorption_at_589_nm_per_μm": 0, "efficiency_of_an_ideal_solar_cell_0.5_μm_thick_by_direct_absorption_percent": 7.3}, "ground_state": {"method": "r²SCAN+rVV10", "program": "dft", "energy_above_hull_meV_per_atom": 66, "magnetic_order": "none"}, "notes_on_the_results": {"notes": ["Every transition is moved up by 1.17 eV, which makes the least direct gap 2.40 eV, as in HSE06. That is also its band gap.", "The transition across r²SCAN+rVV10's least direct gap, at the zone-boundary point k = (0.5, 0.5, −0.5), is forbidden or nearly so: its Kane energy 2|p|²/m is under 0.01 eV. The first transition at that point whose mean Kane energy is 1 eV or more lies 3.02 eV higher.", "Direct absorption that is under 1 per μm, but can still matter in a thick piece, begins at the least direct gap of 2.40 eV.", "The polarisations' onsets lie close together: their spread, from where one reaches 1 per μm to where all do, is 0.06 eV.", "Up to 9 eV, the mean ε₂, smoothed by 0.1 eV, has peaks of 3.3 at 3.3 eV, 2.9 at 3.7 eV, 7.7 at 5.6 eV and 4.6 at 7.9 eV.", "The mean index rises by 0.2090 from 656 to 486 nm, for an Abbe number of 6.0, which doesn't count, since the crystal absorbs at or near those wavelengths.", "Sunlight (AM1.5G) offers 7.5 mA/cm² above the band gap of 2.40 eV, of which a film 500 nm thick on a mirror, with no reflection at its front, absorbs 3.8. With only the radiative loss of a perfect absorber with that gap, a film's efficiency would be 7.3%.", "With an empty 5f shell, the real absorption can begin far under HSE06's gap. UO₃'s begins about 1 eV under it (Wei et al., Chem. Sci. 16, 6744, 2025), and uranyl salts absorb from 2.5 eV (Skrodzki et al., Sci. Rep. 8, 11629, 2018), though our HSE06 gives UO₂F₂ a gap of 5.0 eV. If p, d or f levels of uranium form a band edge, spin–orbit coupling mixes them, which can brighten a weak or forbidden transition, though not one that parity forbids. r²SCAN+rVV10 misplaces the f levels of uranium, so the transitions from or to them are unreliable.", "Spin–orbit coupling, which is left out, narrows the least direct gap by 0.21 eV, and may move the onsets by as much."]}, "run_times": {"this_property": ["HSE06 single point with band energies (11 atoms, 45 k-points, bands at 5 k-points): 3.9 min on 16 vCPUs (Intel Xeon).", "r²SCAN+rVV10 single point with independent-particle optics (11 atoms, 45 k-points, 130 bands, k·p interpolation between the k-points): 88 s on 4 vCPUs (Intel Xeon).", "r²SCAN+rVV10 single point with independent-particle optics (11 atoms, 45 k-points, 1 k-point for the optics, 41 empty bands): 66 s on 4 vCPUs (Intel Xeon).", "Together these used 72 vCPU-minutes."]}}